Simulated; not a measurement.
{"formula": "Sc4ZrP5", "space_group": "Immm", "property": "orbital make-up of the electronic states", "method": {"name": "r²SCAN, with Löwdin's projections of the states", "program": "our DFT code", "known_error": "In our tests on 61 crystals, our DFT code and VASP agreed within 0.05 eV on a centre and 1 point on a share nine times in ten, but another choice of orbitals often changes a share by 10 to 60% of itself, and typically moves a centre by 0.1 eV, or by 0.3 for an early metal's d and 0.7 for a metal's p."}, "notes": ["Our DFT code projects the states on free atoms' orbitals, made orthogonal by Löwdin's method, and our own script averages over energy, so counts and shares are approximate.", "A shell's centre is the mean energy of the middle 80% of its filled states, over all its element's atoms, and its marks are the means around their 10% and 90% points. Its count includes its share of the bonds, so a formally empty shell has one too.", "Energies are from the Fermi level, and states are counted down to −17 eV. A shell may have gaps between its marks, so its centre is a mean and needn't be a level. Weight in a distant band can pull a mark far out, and the centre too.", "Densities of states are of both spins, and are converged to about 5%, except beside narrow peaks and in dips. Those at the Fermi level are averaged over about 0.1 eV, so beside a steep edge they take in its tail.", "The rest of the states lies in shells that aren't named, such as most elements' outer s, or in no orbital, as between the atoms. Most metals' empty p shells aren't projected on, so their neighbours' counts and shares take in part of that weight.", "The d shell of Sc is wide enough to take in part of the neighbours' states, so its weight in the filled states and at the Fermi level can be too high."], "values": {"filled_shells": {"Sc 3d": {"electrons_per_atom": 1.8, "centre_eV": null, "lower_mark_eV": null, "upper_mark_eV": -1.3}, "Zr 4d": {"electrons_per_atom": 2.9, "centre_eV": null, "lower_mark_eV": null, "upper_mark_eV": -1.1}, "P 3p": {"electrons_per_atom": 4.0, "centre_eV": -3.16, "lower_mark_eV": -4.7, "upper_mark_eV": -1.8}}, "states_at_the_fermi_level_per_eV_per_atom": 0.19, "mean_states_per_eV_per_atom_in_ranges_from_the_fermi_level": {"−1.5 to 0 eV": 0.15, "−0.3 to 0 eV": 0.18, "0 to 0.3 eV": 0.2, "0 to 1.5 eV": 0.41}, "shares_at_the_fermi_level_percent": {"Sc 3d": 43, "Zr 4d": 28, "P 3p": 22, "the rest": 6}, "states_at_the_fermi_level_per_eV_per_atom_of_its_element": {"Sc 3d": 0.2, "Zr 4d": 0.52, "P 3p": 0.084}}, "structure": {"cell": {"a": 3.751, "b": 5.304, "c": 18.772}, "sites": [["Sc", "4i", 0, 0, 0.2004], ["Sc", "4i", 0, 0, 0.3991], ["Zr", "2a", 0, 0, 0], ["P", "2d", 0.5, 0, 0.5], ["P", "4j", 0.5, 0, 0.1], ["P", "4j", 0.5, 0, 0.3001]], "relaxed_in": "r²SCAN", "starting_structure": "a calculated one from the Alexandria database"}, "ground_state": {"method": "r²SCAN", "program": "our DFT code", "energy_above_hull_meV_per_atom": 2, "magnetic_order": "none"}, "notes_on_the_results": {"notes": ["Part of Sc 3d lies far down, among the s bands, which pull its lower mark down to −8.0 eV, and can pull its centre too, which comes out at −3.01 eV, so neither is given as a value.", "Part of Zr 4d lies far down, among the s bands, which pull its lower mark down to −8.5 eV, and can pull its centre too, which comes out at −3.53 eV, so neither is given as a value.", "Within 1.5 eV of the Fermi level the density of states, per eV and atom and averaged over about 0.1 eV, is highest (0.73) at the upper end of that range. Within 1.5 eV of the Fermi level it is lowest (0.11) at −0.75 eV."]}, "run_times": {"this_property": ["Our DFT code, r²SCAN single point with density of states (10 atoms, 10×10×10 k-mesh, 18×18×18 k-mesh for the density of states): 48 s on 16 vCPUs (AMD EPYC)."]}}